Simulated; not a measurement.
{"series": "The ions of Sb(vinyl)₃₋ₙClₙ, in the gas", "what_changes": "the number of vinyl ligands that Cl replaces, n", "about": "These values are gathered from the members' own records, and the series may have further members that aren't given here. A pair of members is compared in the methods that have both. The methods disagree on it if two put it in opposite orders, each by more than any stated margin, and it's otherwise too close to tell if one is within that margin. Signs are counted likewise. A percentage is null where the mean size is within the margin. Agreement between methods doesn't show that they're right.", "quantities": [{"quantity": "the vertical ionisation energy, in eV", "methods_and_checks": ["Single points in PySCF, in a triple-zeta basis with diffuse functions (quadruple zeta for CCSD(T)), on ωB97X-D3(BJ) structures, with a shared spin–orbit shift and, unless the value is vertical, zero-point energy. A member may never have been made. The check that follows covers only the members that are marked as within it. On 58 measured vertical ionisation energies of main-group molecules (all closed-shell, and mostly halides, hydrides and organics), ωB97M-V is off by a mean of 0.14 eV (1.3%), which passes the limit of 3% that was set beforehand, as do its trends."], "members": [{"member": "Sb(vinyl)3", "ωB97M-V": 8.46, "PBE0-D3(BJ)": 8.31, "r²SCAN-D4": 8.23, "B2GP-PLYP-D3(BJ)": 8.42, "CCSD(T)": 8.5}, {"member": "Sb(vinyl)Cl2", "ωB97M-V": 9.73, "PBE0-D3(BJ)": 9.55, "r²SCAN-D4": 9.41, "B2GP-PLYP-D3(BJ)": 9.68, "CCSD(T)": 9.75}], "agreement": {"margin": 0.05, "all methods": {"on_each_member's_sign": {"agree": 2, "disagree": 0}, "on_each_pair's_order": {"agree": 1, "disagree": 0}}, "PBE0-D3(BJ) against ωB97M-V": {"on_each_member's_sign": {"agree": 2, "disagree": 0}, "on_each_pair's_order": {"agree": 1, "disagree": 0}, "mean_difference": -0.165, "mean_absolute_difference_as_percent_of_the_mean_size": 1.8, "mean_absolute_difference_in_changes_between_members_as_percent_of_their_mean_size": 2.4}, "r²SCAN-D4 against ωB97M-V": {"on_each_member's_sign": {"agree": 2, "disagree": 0}, "on_each_pair's_order": {"agree": 1, "disagree": 0}, "mean_difference": -0.275, "mean_absolute_difference_as_percent_of_the_mean_size": 3.0, "mean_absolute_difference_in_changes_between_members_as_percent_of_their_mean_size": 7.1}, "B2GP-PLYP-D3(BJ) against ωB97M-V": {"on_each_member's_sign": {"agree": 2, "disagree": 0}, "on_each_pair's_order": {"agree": 1, "disagree": 0}, "mean_difference": -0.045, "mean_absolute_difference_as_percent_of_the_mean_size": 0.5, "mean_absolute_difference_in_changes_between_members_as_percent_of_their_mean_size": 0.8}, "CCSD(T) against ωB97M-V": {"on_each_member's_sign": {"agree": 2, "disagree": 0}, "on_each_pair's_order": {"agree": 1, "disagree": 0}, "mean_difference": 0.03, "mean_absolute_difference_as_percent_of_the_mean_size": 0.3, "mean_absolute_difference_in_changes_between_members_as_percent_of_their_mean_size": 1.6}}}, {"quantity": "the adiabatic ionisation energy, in eV", "methods_and_checks": ["Single points in PySCF, in a triple-zeta basis with diffuse functions (quadruple zeta for CCSD(T)), on ωB97X-D3(BJ) structures, with a shared spin–orbit shift and, unless the value is vertical, zero-point energy. A member may never have been made. Each ion has the lowest form that any start reached. Other isomers weren't searched for, and may lie lower. The check that follows covers only the members that are marked as within it. On 34 measured adiabatic ionisation energies of main-group molecules (mostly small hydrides, halides and alkyls, and none of Ga, In, Sn or Zn), ωB97M-V is off by a mean of 0.16 eV (1.6%), which passes the limit of 3% that was set beforehand, as do its trends."], "members": [{"member": "Sb(vinyl)3", "note": "Sb(vinyl)3⁺ has 1 stretched or broken Sb–C bond (3.14 Å), 1 new Sb–C contact at a bonding distance (2.25 Å) and 1 new C–C contact at a bonding distance (1.44 Å). So this value isn't comparable with an intact ion's.", "ωB97M-V": 6.65, "PBE0-D3(BJ)": 6.37, "r²SCAN-D4": 6.31, "B2GP-PLYP-D3(BJ)": 6.65, "CCSD(T)": 6.81}, {"member": "Sb(vinyl)Cl2", "ωB97M-V": 9.28, "PBE0-D3(BJ)": 9.15, "r²SCAN-D4": 9.08, "B2GP-PLYP-D3(BJ)": 9.25, "CCSD(T)": 9.32}], "agreement": {"margin": 0.05, "all methods": {"on_each_member's_sign": {"agree": 2, "disagree": 0}, "on_each_pair's_order": {"agree": 1, "disagree": 0}}, "PBE0-D3(BJ) against ωB97M-V": {"on_each_member's_sign": {"agree": 2, "disagree": 0}, "on_each_pair's_order": {"agree": 1, "disagree": 0}, "mean_difference": -0.205, "mean_absolute_difference_as_percent_of_the_mean_size": 2.6, "mean_absolute_difference_in_changes_between_members_as_percent_of_their_mean_size": 5.7}, "r²SCAN-D4 against ωB97M-V": {"on_each_member's_sign": {"agree": 2, "disagree": 0}, "on_each_pair's_order": {"agree": 1, "disagree": 0}, "mean_difference": -0.27, "mean_absolute_difference_as_percent_of_the_mean_size": 3.4, "mean_absolute_difference_in_changes_between_members_as_percent_of_their_mean_size": 5.3}, "B2GP-PLYP-D3(BJ) against ωB97M-V": {"on_each_member's_sign": {"agree": 2, "disagree": 0}, "on_each_pair's_order": {"agree": 1, "disagree": 0}, "mean_difference": -0.015, "mean_absolute_difference_as_percent_of_the_mean_size": 0.2, "mean_absolute_difference_in_changes_between_members_as_percent_of_their_mean_size": 1.1}, "CCSD(T) against ωB97M-V": {"on_each_member's_sign": {"agree": 2, "disagree": 0}, "on_each_pair's_order": {"agree": 1, "disagree": 0}, "mean_difference": 0.1, "mean_absolute_difference_as_percent_of_the_mean_size": 1.3, "mean_absolute_difference_in_changes_between_members_as_percent_of_their_mean_size": 4.6}}}, {"quantity": "the peak of the total cross section for ionisation by electrons, in Å²", "methods_and_checks": ["The binary-encounter-Bethe (BEB) model, on PySCF's Hartree–Fock orbitals with its threshold moved to DFT's ionisation energy, or on G₀W₀'s levels from ωB97X-D3(BJ). Both have core potentials beyond Ne. On 13 measured peak cross sections of main-group molecules (etchants, CO2 and halides of Si, Ga, Ge and Sn), BEB on Hartree–Fock's levels is off by a mean of 1.54 Å² (20.6%), and it misses the limits that were set beforehand (20% in values, 50% in their differences, and 85% of those with the right sign). On those 13, BEB on G₀W₀'s levels is off by 22.7%, and misses the limits too. On 7 more (alcohols, oxides of nitrogen and C2H2), which are too few to judge, the two are off by 12.5% and 20.6%, or 16.1% and 19.5% with a rough value for SiMe4."], "members": [{"member": "Sb(vinyl)3", "BEB on Hartree–Fock's levels": 19.1, "BEB on G₀W₀'s levels": 20.9}, {"member": "Sb(vinyl)Cl2", "BEB on Hartree–Fock's levels": 14.9, "BEB on G₀W₀'s levels": 16.5}], "agreement": {"BEB on G₀W₀'s levels against BEB on Hartree–Fock's levels": {"on_each_member's_sign": {"agree": 2, "disagree": 0}, "on_each_pair's_order": {"agree": 1, "disagree": 0}, "mean_difference": 1.7, "mean_absolute_difference_as_percent_of_the_mean_size": 10.0, "mean_absolute_difference_in_changes_between_members_as_percent_of_their_mean_size": 4.8}}}, {"quantity": "the mean static electronic polarisability, in Å³", "methods_and_checks": ["ωB97M-V without its VV10 term, in PySCF, with all electrons in x2c-TZVPPall and diffuse functions. The polarisability is the electronic part alone, from the dipole in small static fields. The check that follows covers only the members that are marked as within it. On 16 measured polarisabilities (of hydrides, halides, three metallocenes and OsO4), ωB97M-V is off by a mean of 0.31 Å³ (3.6%), which passes the limit of 6% that was set beforehand, as do its trends."], "members": [{"member": "Sb(vinyl)3", "ωB97M-V": 18.1}, {"member": "Sb(vinyl)Cl2", "ωB97M-V": 14.2}]}]}